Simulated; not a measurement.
{"fragment": "AlBr2Cl", "formula": "AlBr2Cl", "face": "γ-TiAl(110)", "about": "Part of a network of reactions for the thermal atomic layer deposition of TiAl on itself. The slab was cut from the crystal at rev-vdW-DF2's lattice (a = 2.808, c = 4.064 Å), and is 8.4 Å thick, with its lowest 57% of atoms held and Al outermost. Its indices are those of the usual four-atom cell, whose a is √2 times that one. In rev-vdW-DF2 it had the lowest surface energy, by only 1 to 3%, of 8 endings of 5 low-index faces that aren't polar, each in its smallest cell, at chemical potentials midway between those of the film's equilibria with its two neighbouring solids. In rev-vdW-DF2's tests of this slab with Cl, CO and an adatom, a finer k-mesh than the energies' moved an energy of adsorption by up to 0.02 eV (1.3%), a wider cell (where the site was the same) by 0.02 eV (1.4%), and more held layers by 0.09 eV (6.0%), where the percentages are of those energies' mean size. The film is taken to be this form of the crystal, though it may grow in another, or be amorphous. The clean slab has no moment in rev-vdW-DF2, but r²SCAN+rVV10 has a magnetic state that is 5 meV an atom lower, which isn't used.", "method": "Plane-wave PAW DFT. rev-vdW-DF2 made the structures and vibrations, from starts that learned potentials proposed, and r²SCAN+rVV10, optB88-vdW and RPBE are single points on those structures. optB88-vdW is close kin to rev-vdW-DF2, so their agreement shows little, and RPBE has no dispersion, so it binds large fragments too weakly. A star marks what is adsorbed. Each fragment is alone in its cell on a clean face, where a film that grows is crowded and rough. Energies are electronic, with no zero-point energy unless they say so. The slab is Al48Ti36, with its lowest 48 atoms held, in a cell of 1.37 nm² by 25 Å, with a dipole correction. Its k-mesh is 2×2 shifted for structures and 3×3 for energies, which are extrapolated from a Gaussian smearing of 0.2 eV. Each energy had a search for lower electronic states. rev-vdW-DF2's also tested for a magnet, and the other methods have spin only where it found one. Free molecules and solids were relaxed in rev-vdW-DF2 too, in cells and meshes of their own, and each method has one cutoff for them and the slab. Atoms count as bonded within 1.22 times the sum of their covalent radii plus 0.1 Å, and hollows of different stacking aren't told apart. Wavenumbers are with the slab held still, so by the reduced mass the stretch of a bond to one of its atoms is too low, by up to about half where that atom is much the lighter.", "search": "The learned potential PET-MAD relaxed 56 starts, which were made by docking it at random sites. It then tried 32 changes to the lowest. Another learned potential relaxed 96 more starts. DFT relaxed 5 of the proposed structures.", "known_errors": ["Against 9 binding energies of H, O and small molecules on Ru, Rh and Ir, derived from measurements, the mean absolute error was 0.33 eV (29% of the mean size) in rev-vdW-DF2, 0.49 (43%) in r²SCAN+rVV10, 0.33 (29%) in optB88-vdW and 0.29 (25%) in RPBE. In rev-vdW-DF2, all of them were too strong. RPBE's error is mostly that of NH₃ and two alkanes, which it binds too weakly or not at all. In rev-vdW-DF2, 7 differences between them of over 0.2 eV (0.61 on average) were 25% off, and 100% had the right sign. So rev-vdW-DF2 missed our pass mark (0.2 eV and 25%, with differences under 50% off and 85% right in sign). Trends between faces are barely tested. No measured case had a halogen, a precursor or a large ligand, or was on Mo or a compound.", "In all 26 whole reactions that were checked against tabulated enthalpies (of metal halides, carbonyls and RuO₄), all four methods put the way from the gaseous precursor to the film too far uphill, by a mean 1.6 to 1.9 eV a molecule (47% to 57% of the mean size). Their spread doesn't show this error, and how it's shared among the steps is unknown.", "A random 75 early fragments were searched again, about three times as hard and from another seed. In rev-vdW-DF2 that found a state over 0.1 eV lower (3% of a mean formation energy) in 6 of them, by at most 0.8 eV. The larger ones among them had had about 50 to 65 starts on PET-MAD, where later ones have 112."], "first_starts_that_became_something_else_on_PET-MAD": {"AlBrCl* + Br*": 5, "AlBr2* + Cl*": 3, "AlCl* + 2 Br*": 1}, "adsorption_energy_eV": {"reaction": "AlBr2Cl(g) → AlBr2Cl*", "rev-vdW-DF2": -2.09, "r²SCAN+rVV10": -2.21, "optB88-vdW": -2.07, "RPBE": -1.25, "range": "0.96 eV, 50% of their mean size (0.14 eV without RPBE)", "signs": "agree"}, "formation_energy_eV": {"reaction": "Al(solid) + 2 HBr(g) + HCl(g) → AlBr2Cl* + 1.5 H2(g)", "rev-vdW-DF2": -5.09, "r²SCAN+rVV10": -5.33, "optB88-vdW": -5.34, "RPBE": -4.15, "range": "1.19 eV, 24% of their mean size (0.25 eV without RPBE)", "signs": "agree"}, "desorption": {"about": "Whole, by detailed balance with an ideal gas, assuming that every collision sticks with no barrier, on 15 sites a nm². It may react sooner. The adsorbate's atoms vibrate harmonically on a rigid slab, with imaginary modes and those under 50 cm⁻¹ raised to that, which understates the entropy of what is loosely bound.", "°C": [200, 300, 400], "rev-vdW-DF2_zero_point_change_on_adsorbing_eV": 0.0, "free_energy_of_adsorption_at_10_Pa_eV": {"rev-vdW-DF2": [-0.76, -0.5, -0.24], "r²SCAN+rVV10": [-0.88, -0.61, -0.35], "optB88-vdW": [-0.74, -0.48, -0.22], "RPBE": [0.09, 0.35, 0.61]}, "log10_rate_constant_per_s": {"rev-vdW-DF2": [-4.4, -0.7, 1.9], "r²SCAN+rVV10": [-5.6, -1.7, 1.0], "optB88-vdW": [-4.2, -0.5, 2.0], "RPBE": [4.7, 6.8, 8.2], "range": [10.3, 8.5, 7.2], "range_without_RPBE": [1.4, 1.2, 1.0]}}, "in_rev-vdW-DF2": {"bonded": "Al to 4 Al and 1 Ti; Br to 1 Al (×2); Cl to 1 Al", "bonds_to_the_slab_Å": {"Al1–Ti(s)": [2.68], "Al1–Al(s)": [2.77, 2.87, 2.88, 3.05], "Br2–Al(s)": [2.69], "Br3–Al(s)": [2.75], "Cl4–Al(s)": [2.37]}, "own_bonds_Å": {"Al1–Br2": 2.45, "Al1–Br3": 2.45, "Al1–Cl4": 2.37}, "bader_charge_e": -1.31, "bader_charges_e": {"Al1": 1.14, "Br2": -0.79, "Br3": -0.79, "Cl4": -0.87}, "work_function_eV": {"clean": 4.29, "with_it": 4.75}, "d_band_centre_of_the_bonded_atoms_when_clean_eV": 1.13, "largest_move_of_a_slab_atom_Å": 0.17, "wavenumbers_cm-1": "29 43 50 75 86 109 119 153 170 278 300 321", "poses_and_their_eV_above_it_on_the_structures_mesh": [["Al to 4 Al and 1 Ti; Br to 1 Al (×2); Cl to 1 Al", 0.0], ["Al to 4 Al and 1 Ti; Br to 1 Al (×2); Cl to 1 Al", 0.03]], "structure_Å": "Al1 0.00 0.00 1.46; Br2 1.93 -0.77 2.75; Br3 -1.02 1.87 2.67; Cl4 -1.56 -1.50 2.43; Ti(s) 0.08 0.14 -1.22; Al(s) -2.05 -1.29 0.11; Al(s) 2.22 -1.24 0.12; Al(s) -1.96 1.60 0.10; Al(s) 2.16 1.56 -0.03"}, "run_times": ["a search for a fragment's poses with the learned potential PET-MAD (88 atoms): 240 s on 16 vCPUs (AMD EPYC).", "relaxations with a learned potential, and not DFT (88 atoms): 9 s on one shared H100.", "rev-vdW-DF2 relaxation of a slab, 6 runs (84 to 88 atoms): 24 to 322 s each on 16 vCPUs (AMD EPYC, Intel Xeon).", "rev-vdW-DF2 single point on a slab, with a search for lower electronic states, 3 runs (84 to 88 atoms): 22 to 260 s each on 16 vCPUs (AMD EPYC).", "r²SCAN+rVV10 single point on a slab, with a search for lower electronic states, 2 runs (84 to 88 atoms): 85 to 141 s each on 16 vCPUs (AMD EPYC).", "optB88-vdW single point on a slab, with a search for lower electronic states, 2 runs (84 to 88 atoms): 35 to 45 s each on 16 vCPUs (AMD EPYC).", "RPBE single point on a slab, with a search for lower electronic states, 2 runs (84 to 88 atoms): 26 to 52 s each on 16 vCPUs (AMD EPYC, Intel Xeon).", "rev-vdW-DF2 force constants of an adsorbate by finite differences in the DFT code (88 atoms): 248 s on 16 vCPUs (AMD EPYC)."]}